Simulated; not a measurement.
{"formula": "Cs2MnCl5", "space_group": "I4mm", "property": "magnetic ordering temperature, exchange couplings and magnons", "method": {"name": "r²SCAN+U+rVV10 (U = 1.7 eV on Mn) fit to collinear orders' energies, with a classical Monte Carlo", "program": "The DFT code and UppASD 6.0.2", "known_error": "On oxides and fluorides with a U it was mostly too low, and came within a quarter of the measured ordering temperature for 7 of 9 in our first test but only 1 of 11 in a second, where it gave 0.1 to 2 times the measured one, and it was far too high for a ferromagnetic iodide."}, "notes": ["The couplings are from the energies of collinear orders, with the relaxed crystal held. 10 runs were made, in cells of up to 32 atoms. The k-meshes have 16 to 36 points.", "The Curie–Weiss temperature is much rougher than an ordering temperature, and can have the wrong sign where couplings compete.", "A coupling's neighbours are the number of such pairs that an atom of its first site has, on average.", "With the same couplings, quantum spins S would have mean-field and Curie–Weiss temperatures (S + 1)/S times as large as these classical ones.", "With a U the couplings and magnons may still be too strong. Classical spins order too low, which can hide that in the temperature.", "The remaining notes are on the crystal's structure and ground state.", "In our tests on five chlorides and bromides, the gap in r²SCAN with a U was up to 1.5 eV too narrow.", "r²SCAN+U+rVV10 can choose the wrong magnetic order, or give one to a crystal that really has none."], "values": {"curie_temperature_K": 26, "mean_field_temperature_K": 34, "curie_weiss_temperature_K": 34, "model_keeps_the_order": true, "magnon_bandwidth_meV": 8.7, "spin_wave_stiffness_meV_Å2": 35, "exchange_stiffness_pJ_per_m": 0.22, "mean_spins_with_what_they_induce_μB": {"Mn": 4.0}, "chief_couplings": [{"pair": "Mn–Mn", "distance_Å": 7.14, "neighbours": 8, "J_meV": 1.09}]}, "structure": {"cell": {"a": 7.249, "c": 9.93}, "sites": [["Cs", "4b", 0, 0.5, 0], ["Mn", "2a", 0, 0, 0.2176], ["Cl", "2a", 0, 0, 0.9787], ["Cl", "8c", 0.2219, 0.2219, 0.254]], "relaxed_in": "r²SCAN+U+rVV10 (U = 1.7 eV on Mn)", "starting_structure": "a calculated one from the Alexandria database"}, "ground_state": {"method": "r²SCAN+U+rVV10", "program": "dft", "energy_above_hull_meV_per_atom": 25, "magnetic_order": "ferromagnetic"}, "notes_on_the_results": {"notes": ["They are fitted to E = −Σ J e·e over pairs of unit vectors, so a positive J favours parallel spins. There are 2 couplings, out to 7.2 Å, which take in those of longer bonds. Of the couplings, 1 is too small to tell from none, and taken as none. The fit misses the energies by 0.02 meV per spin, where those energies span 8.7 meV per spin.", "All of one atom's couplings add up to: Mn +8.71 meV.", "In the model this order is stable against every small turn, so no spiral, canting or other order lies lower.", "The magnons are from linear spin-wave theory without anisotropy. Their stiffness is the geometric mean of three principal values that run from 29 to 54 meV Å².", "The remaining notes are on the crystal's structure and ground state.", "Another structure of this formula, one from our own calculations in space group P4/mmm, lies 22 meV per atom below the crystal."]}, "run_times": {"this_property": ["r²SCAN+U+rVV10 single point, 4 runs (16 atoms, spin-polarised): from 20 s to 34 s (both of those: 36 k-points) on 4 vCPUs (Intel Xeon), summing to 1.7 min.", "r²SCAN+U+rVV10 single point, 6 runs (spin-polarised): from 9 s (16 atoms, 32 k-points) to 39 s (32 atoms, 16 k-points) on 16 vCPUs, summing to 2.6 min.", "UppASD, classical Heisenberg Monte Carlo temperature scan with the model's ground state and spin waves (1 spin and 4 couplings per cell, supercells of some thousands of spins): 17 s on 16 vCPUs (AMD EPYC).", "Together these used 52 vCPU-minutes."]}}